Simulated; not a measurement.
{"formula": "TaFe4Zn", "space_group": "F-43m", "property": "magnetic ground state among collinear orders", "method": {"name": "r²SCAN", "program": "dft", "known_error": "On metals of V to Ni other than oxides and halides in our tests, it told rightly whether a magnet has a net moment or is an antiferromagnet in 82 of 96, made strong magnets' net moments 14% too large on average, and gave moments to 13 of 22 that have no magnetic order. Its competing phases and elements may have used any of our builds. Put on one zero, their energies agreed within 0.13 meV per atom in nine of ten, but about one magnetic run in fifty ended in another state."}, "notes": ["The moments are spins alone, and a site's is that within a sphere whose radius is about 0.4 of its atom's shortest bond.", "The values with spin–orbit coupling rest on a further run, with no atom moved and the spins started along c. All the others leave it out.", "The polarisation is averaged over about 0.1 eV.", "Moments that are too large can reverse the polarisation's sign, as they do in iron.", "r²SCAN puts the magnetic metals Cr, Fe and Co too low in energy beside many of their compounds, so one that has been made can seem unstable, most of all where that element is among its competing phases.", "In our tests r²SCAN made most magnetic metals' net moments too large, a few by over half. A weak moment can be several times too large, and even a large one may not be real.", "The magnetic orders were compared without spin–orbit coupling, which is strong on Ta, and can change which is lowest."], "caution": "Some of these results are doubtful; see the notes after them.", "values": {"magnetic_order": "ferrimagnetic", "kind_of_order_is_decided_in_this_method": true, "net_moment_μB_per_formula_unit": 7.19, "magnetisation_T": 1.1, "site_moments_μB": {"Ta": -0.8, "Fe": 2.21, "Zn": -0.1}, "spin_polarisation_at_fermi_level_percent": 36, "with_spin_orbit": {"sizes_of_spin_moments_μB": {"Ta": 0.79, "Fe": 2.21}, "net_spin_moment_μB_per_formula_unit": 7.21}, "without_it_on_the_same_k_points": {"sizes_of_spin_moments_μB": {"Ta": 0.8, "Fe": 2.21}, "net_spin_moment_μB_per_formula_unit": 7.19}, "list_of_orders": [{"order": "the ground state's order (spins opposed in none of the Fe–Fe pairs at 2.37 Å, none at 2.39 Å and all of the Fe–Ta pairs at 2.79 Å)", "energy_meV_per_magnetic_atom": 0}, {"order": "spins opposed in half of the Fe–Fe pairs at 2.37 Å, none at 2.39 Å and 3/4 of the Fe–Ta pairs at 2.79 Å (0.3 μB on Ta)", "energy_meV_per_magnetic_atom": 115}, {"order": "spins opposed in none of the Fe–Fe pairs at 2.37 Å and half at 2.39 Å (0.1 μB on Ta)", "energy_meV_per_magnetic_atom": 143}]}, "structure": {"cell": {"a": 6.734}, "sites": [["Ta", "4a", 0, 0, 0], ["Fe", "16e", 0.6244, 0.6244, 0.6244], ["Zn", "4c", 0.25, 0.25, 0.25]], "relaxed_in": "r²SCAN", "starting_structure": "a calculated one from the Open Quantum Materials Database"}, "ground_state": {"method": "r²SCAN", "program": "dft", "energy_above_hull_meV_per_atom": 66}, "notes_on_the_results": {"notes": ["By their coarse meshes of k-points, the list's energies can be several meV off.", "This is the lowest state found from 17 collinear starts. The list's distances and energies, per Fe, are from rougher runs with fewer k-points, on the structure relaxed from parallel spins. Some spins of a parallel start turned over by themselves, so there is no relaxed parallel state to compare with. The list leaves out further states, from +159 up."]}}